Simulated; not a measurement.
{"formula": "C26H28N6", "space_group": "P-1", "property": "effective masses", "method": {"name": "r²SCAN+rVV10 without spin–orbit coupling or phonons, as the bare bands' conductivity masses, averaged over each edge's carriers at 300 K", "program": "The DFT code and BoltzTraP2 26.3.1"}, "notes": ["A carrier's mass is the harmonic mean over directions.", "The distance to the next band is the least at one k-point, among the states within 0.1 eV of the edge.", "A density-of-states mass gives the effective density of states at 300 K, and can lie under the conductivity mass where a band isn't parabolic.", "Values are capped at 50 mₑ. A heavier mass is only rough, and the interpolation's noise can make it far too light.", "Coordinates of k are in the reciprocal axes of the conventional cell.", "The remaining notes are on the crystal's structure and ground state.", "In a crystal of molecules, the gap in r²SCAN+rVV10 was typically 35 to 45% narrower than by G₀W₀ in our tests."], "structure": {"cell": {"a": 6.16, "b": 9.419, "c": 10.238, "alpha": 77.93, "beta": 90.59, "gamma": 73.23}, "sites": [["C", "2i", 0.0222, 0.0729, 0.1411], ["C", "2i", 0.0195, 0.7458, 0.4174], ["C", "2i", 0.0528, 0.0556, 0.7796], ["C", "2i", 0.0691, 0.9918, 0.5646], ["C", "2i", 0.0788, 0.6886, 0.9963], ["C", "2i", 0.146, 0.3052, 0.9847], ["C", "2i", 0.1782, 0.6211, 0.363], ["C", "2i", 0.2342, 0.3975, 0.2944], ["C", "2i", 0.2527, 0.0578, 0.1288], ["C", "2i", 0.3159, 0.1755, 0.0491], ["C", "2i", 0.404, 0.617, 0.3457], ["C", "2i", 0.4607, 0.3844, 0.2734], ["C", "2i", 0.4526, 0.5029, 0.6996], ["H", "2i", -0.0052, 0.153, 0.8262], ["H", "2i", 0.06, 0.7204, 0.5255], ["H", "2i", 0.0898, 0.8796, 0.6288], ["H", "2i", 0.1557, 0.2591, 0.5972], ["H", "2i", 0.1601, 0.3117, 0.2741], ["H", "2i", 0.1864, 0.3994, 0.9201], ["H", "2i", 0.2164, 0.5895, 0.0454], ["H", "2i", 0.2419, -0.0029, 0.5414], ["H", "2i", 0.2403, 0.0219, 0.7866], ["H", "2i", 0.2752, 0.5082, 0.71], ["H", "2i", 0.3782, 0.9539, 0.181], ["H", "2i", 0.494, 0.1677, 0.0385], ["H", "2i", 0.4645, 0.7064, 0.3699], ["H", "2i", 0.4353, 0.7097, 0.7653], ["N", "2i", 0.0416, 0.8958, 0.3594], ["N", "2i", 0.0943, 0.5128, 0.3374], ["N", "2i", 0.1412, 0.8018, 0.9199]], "relaxed_in": "r²SCAN+rVV10", "starting_structure": "a measured one from the Crystallography Open Database"}, "values": {"electron_mass_mₑ": 4.8, "electron_masses_by_direction_mₑ": {"at 11° from b": 2.3, "at 12° from the normal to the bc plane": 5.9, "normal to the ab plane": 37}, "electron_density_of_states_mass_mₑ": 5.2, "effective_density_of_conduction_states_at_300_K_per_cm3": 3e+20, "conduction_bottom_at": "zone-boundary point k = (0, 0.5, 0.5)", "distance_to_the_next_conduction_band_eV": 0.01, "hole_mass_mₑ": 19, "hole_masses_by_direction_mₑ": {"at 7° from c": 9.7, "at 8° from a": 22, "at 2° from the normal to the ac plane": "over 50"}, "hole_density_of_states_mass_mₑ": 11, "effective_density_of_valence_states_at_300_K_per_cm3": 9.2e+20, "valence_top_at": "zone-boundary point k = (0, 0.5, 0)", "distance_to_the_next_valence_band_eV": 0.03}, "ground_state": {"method": "r²SCAN+rVV10", "program": "dft", "energy_above_hull_meV_per_atom": 194, "magnetic_order": "none"}, "notes_on_the_results": {"notes": ["Holes, whose edge lies at the zone-boundary point k = (0, 0.5, 0): 9.70 mₑ at 7° from c, 21.9 at 8° from a and 120 at 2° from the normal to the ac plane, with a harmonic mean of 19.1. Their density-of-states mass, with all bands and valleys, is 11.0 mₑ. At the edge's own wavevector, the next band lies 0.23 eV lower. Among the states within 0.1 eV of the edge, that vertical distance falls to about 0.03 eV.", "The remaining notes are on the crystal's structure and ground state.", "Its volume ends 7% smaller than in the measured structure from which it began. The calculation leaves out thermal and zero-point expansion."], "on_the_method": {"known_error": "We have no test on crystals of molecules or on bands as narrow as its electrons' and holes', whose masses depend strongly on the functional, and whose real carriers often hop as small polarons."}}, "run_times": {"this_property": ["r²SCAN+rVV10 single point with band energies, 5 runs (60 atoms, 16 k-points): from 14 s (bands at 58 k-points) to 38 s (bands at 320 k-points) on 16 vCPUs (AMD EPYC), summing to 2.1 min.", "BoltzTraP2, band interpolation and Boltzmann transport (60 atoms, 7 bands, 414 irreducible k-points): 6 s on 4 vCPUs (Intel Xeon).", "Together these used 35 vCPU-minutes."]}}